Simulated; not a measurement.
{"formula": "Cs3Pb2(CO3)3I", "space_group": "C2/m", "property": "spin–orbit splittings at the band edges", "method": {"name": "r²SCAN with spin–orbit coupling", "program": "dft", "known_error": "In our tests on 11 semiconductors with no atom heavier than tellurium, r²SCAN's split-off energies were typically 5% under the measured ones (in Carrier and Wei, arXiv:cond-mat/0403409), while its gaps are usually too narrow, and its spin splittings have had only one test against measurement (Sakano et al., arXiv:1205.3005)."}, "notes": ["The bands, and so the gap, were made self-consistent with spin–orbit coupling, with no atom moved.", "The crystal has an inversion, which with time reversal keeps every level twofold, so no band's spins are split.", "Coordinates of k are in the reciprocal axes of the conventional cell.", "The remaining notes are on the crystal's structure and ground state.", "The gap in r²SCAN is typically 20 to 30% too narrow, by our tests.", "With spin–orbit coupling a gap in r²SCAN is usually too narrow, so it needn't be nearer the real one than the gap without."], "caution": "The crystal's structure or ground state is in some doubt; see the notes after the results.", "values": {"r²SCAN_gap_without_the_coupling_eV": 3.84, "r²SCAN_gap_with_the_coupling_eV": 3.44, "valence_top_at": "zone-boundary point k = (0.5, 0.5, 0)", "conduction_bottom_at": "zone-boundary point k = (1, 0, 0)", "valence_spin_splitting_meV": 0, "valence_spin_splitting_coefficient_α_eV_Å": 0, "conduction_spin_splitting_meV": 0, "conduction_spin_splitting_coefficient_α_eV_Å": 0}, "structure": {"cell": {"a": 24.953, "b": 5.428, "c": 12.909, "beta": 114.35}, "sites": [["Cs", "4i", 0.0178, 0, 0.1978], ["Cs", "4i", 0.207, 0, 0.8393], ["Cs", "4i", 0.2227, 0, 0.3576], ["Pb", "4i", 0.3956, 0, 0.9621], ["Pb", "4i", 0.4036, 0, 0.5231], ["C", "4i", 0.1458, 0, 0.5417], ["C", "4i", 0.1504, 0, 0.0471], ["C", "4i", 0.362, 0, 0.7121], ["O", "4i", 0.1024, 0, 0.062], ["O", "4i", 0.104, 0, 0.4414], ["O", "4i", 0.3312, 0, 0.7722], ["O", "4i", 0.3336, 0, 0.6028], ["O", "4i", 0.418, 0, 0.7595], ["O", "8j", 0.1669, 0.2055, 0.5927], ["O", "8j", 0.1746, 0.2052, 0.0392], ["I", "4i", 0.4234, 0, 0.2594]], "relaxed_in": "r²SCAN", "starting_structure": "a calculated one from the Materials Cloud three-dimensional crystals database, as copied in the data set Massive Atomic Diversity"}, "ground_state": {"method": "r²SCAN", "program": "dft", "energy_above_hull_meV_per_atom": 0, "magnetic_order": "none"}, "notes_on_the_results": {"notes": ["Without the coupling, neither edge is a threefold level that lies clear of the other bands, so no split-off energy is given.", "The remaining notes are on the crystal's structure and ground state.", "The ground state's band edges weren't searched for again with spin–orbit coupling, so its gap with that may be too wide."]}, "run_times": {"this_property": ["r²SCAN+SOC single point with band energies (36 atoms, 15 k-points, with a search for the band edges over many further k-points): 42 s on 16 vCPUs (AMD EPYC)."]}}